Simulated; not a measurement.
{"formula": "Rb2SnCl6", "space_group": "Fm-3m", "property": "electric field gradients and quadrupole couplings", "method": {"name": "r²SCAN+rVV10", "program": "dft", "known_error": "In our tests on 74 crystals, 83 quadrupole couplings of various elements lay typically 10% from the measured ones, and within 25% four times in five, though small ones can be far off."}, "notes": ["The gradients are for atoms at rest. Vzz is the tensor's principal value of largest size. A coupling is the size of eQVzz/h, for the isotope's tabulated quadrupole moment Q (Stone, IAEA, INDC(NDS)-0833, 2021).", "Spin–orbit coupling is left out, which can move the gradients at and beside Sn. In our tests it moved some heavy elements' by next to nothing, and Bi's in Bi₂Se₃ by over half.", "The remaining notes are on the crystal's structure and ground state.", "The gap of a halide in r²SCAN+rVV10 is typically 25 to 35% too narrow, by our tests."], "values": {"sites": {"Rb": {"Vzz_1e21_V_per_m2": 0.0}, "Sn": {"Vzz_1e21_V_per_m2": 0.0}, "Cl": {"Vzz_1e21_V_per_m2": 15.8, "asymmetry": 0.0, "Vzz_axis": "along ⟨100⟩ (towards a neighbouring Sn)", "isotope": "35Cl", "quadrupole_coupling_size_MHz": 31.2, "highest_NQR_line_MHz": 15.6}}}, "structure": {"cell": {"a": 10.018}, "sites": [["Rb", "8c", 0.25, 0.25, 0.25], ["Sn", "4a", 0, 0, 0], ["Cl", "24e", 0.2438, 0, 0]], "relaxed_in": "r²SCAN+rVV10", "starting_structure": "a measured one from the Crystallography Open Database"}, "ground_state": {"method": "r²SCAN+rVV10", "program": "dft", "energy_above_hull_meV_per_atom": 0, "magnetic_order": "none"}, "notes_on_the_results": {"notes": ["Among the atoms of Cl, Vzz lies along 3 different directions.", "By Löwdin's projections, Cl's p orbital along the axis of Vzz holds 1.63 electrons, and the two across it 1.94 each on average. These counts move charge from anions to cations, so they compare only between sites with like neighbours, and to about 0.03 electron. In our tests such counts followed large changes of a gradient, but not always those of about 10%."]}, "run_times": {"this_property": ["r²SCAN+rVV10 single point with electric field gradients (9 atoms, 6×6×6 k-mesh): 10 s on 4 vCPUs (AMD EPYC).", "r²SCAN+rVV10 single point (9 atoms, 6×6×6 k-mesh): 10 s on 4 vCPUs (AMD EPYC).", "Together these used 80 vCPU-seconds."]}}